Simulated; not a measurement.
{"property": "how strain changes a hop's barrier", "host": "fcc Ag", "formula": "Ag", "defect": "Ga on a site of Ag paired with a vacancy of Ag", "symbol": "Ga_Ag–v_Ag", "method": "Plane-wave PAW DFT, in a supercell of 108 sites with 4×4×4 k-points, Methfessel–Paxton smearing of 0.2 eV and the defect's own symmetry, at 0 K and without vibrations, dispersion or spin–orbit coupling. The starts are the lowest form and the highest saddle of the lowest path for long-range travel that a search with elastic bands had found in r²SCAN, without strain and with an older build. That path keeps the vacancy within 4.2 Å of the guest. PBEsol relaxed the atoms to 0.005 eV/Å without strain, and to 0.01 at each strain of the series. The saddle, to twice those forces, came from a minimum-mode search on 2×2×2 k-points that tested its curvature and order once but not its ends, and was mostly followed by relaxations across that mode and our own Newton steps along it. r²SCAN and RPBE each moved the atoms again, without strain. Each method has its own lattice and elastic constants, and its cutoff's middle is 390 eV in PBEsol, 450 eV in r²SCAN and 390 eV in RPBE. Each relaxed cell was searched for lower electronic states of that symmetry. A strained one starts from the unstrained structure and magnetic order, so another form may come lower under strain. Dipoles come from the stress less the perfect supercell's, averaged over the defect's own symmetry.", "known_error": "This kind missed its check against measurements. The main methods missed five measured migration volumes, all small and four of them in metals, by 93% of their mean size on average, and one in its sign. PBEsol came within 15% on average of ten activation volumes of diffusion in Cu, Ag, Au and Al, but those are mostly the vacancy's formation. Five interstitials' anisotropies at rest in bcc metals came within 4% on average, though four were measured only as one range. No compound or saddle's anisotropy was checked. The k-mesh suits the barrier and the migration volume, in which its error mostly cancels, but is coarse for each state's own relaxation volume and dipole. ", "definitions": "Strain and stress are positive in tension. The conventional cell's a lies along x and its b in the plane of x and y, and tensors are listed as xx, yy, zz, yz, xz and xy. The elastic dipole is minus the formation energy's slope in the strain, with the atoms' chemical potentials fixed. The relaxation volume is that energy's slope in the pressure, where 1 Å³ is 6.24 meV/GPa. It's the crystal's change of volume at a fixed number of sites. An atom's listed neighbours are only its nearest, and may leave out bonds that are over about a tenth longer. So these volumes and the series leave out the new site that a vacancy's atom may take elsewhere, which its formation volume and enthalpy would include. The barrier is the saddle's energy over the lowest form's, which needn't lie beside it, and leaves out the defect's formation. The migration dipole is the saddle's less the mean over the lowest form's orientations, and a positive migration volume means that pressure raises the barrier. Under biaxial strain the crystal is a film on the named plane with a free face, and under uniaxial stress a bar along the named direction with free sides, both by linear elasticity. Slopes are for the printed orientation under each equivalent plane or direction. The series takes at each sign the one that lowers the energy most, as if the defect could turn, and does so for the form and the saddle separately, so it gives the easiest copy of this hop, which needn't be enough for long-range travel. The barrier's slopes hold only while a strain splits the lowest form's orientations by less than kT.", "notes": ["In this host even 6×6×6 k-points leave a solute's relaxation volume somewhat uncertain. "], "host_crystal": {"space_group": "Fm-3m", "a_b_c_Å": {"PBEsol": [4.054, 4.054, 4.054], "r²SCAN": [4.105, 4.105, 4.105], "RPBE": [4.211, 4.211, 4.211]}, "volume_per_atom_Å3": {"PBEsol": 16.65, "r²SCAN": 17.29, "RPBE": 18.67}, "bulk_modulus_GPa": {"PBEsol": 119, "r²SCAN": 103, "RPBE": 74}, "elastic_constants_in_PBEsol_GPa": {"C11": 144, "C12": 106, "C44": 53}}, "lowest_form": {"structure_in_PBEsol": {"point_group_within_0.04_Å": "mm2", "in_words": "One Ga has 11 Ag at 2.79 to 2.90 Å, and lies on a site of Ag, which in the perfect crystal has 12 neighbours at a mean 2.87 Å. A site of Ag, which in the perfect crystal has 12 neighbours at a mean 2.87 Å, is empty, with 11 Ag at 2.80 to 2.85 Å and 1 Ga at 2.81 Å from its middle.", "nearest_atoms_Å": ["Ga 0.99 -0.99 0.00", "Ag -0.98 -1.00 1.97", "Ag 1.00 0.98 1.97", "Ag -0.98 -1.00 -1.97", "Ag 1.00 0.98 -1.97", "Ag -3.00 1.00 2.00", "Ag -1.00 3.00 2.00", "Ag -3.00 1.00 -2.00", "Ag -1.00 3.00 -2.00", "Ag -3.00 3.00 0.00", "Ag -3.02 -1.01 0.00", "Ag 1.01 3.02 0.00", "Ag 3.04 0.98 0.00", "Ag -0.98 -3.04 0.00", "Ag 3.04 -1.03 2.01", "Ag 1.03 -3.04 2.01", "Ag 3.04 -1.03 -2.01", "Ag 1.03 -3.04 -2.01", "Ag 3.04 -3.04 0.00"]}, "Bader_charges_and_volumes_in_PBEsol": "Ga +0.38 e and 15.5 Å³", "elastic_dipole_eV": {"PBEsol": [-4.9, -4.9, -5.5, 0.0, 0.0, -0.3], "r²SCAN": [-4.5, -4.5, -4.9, 0.0, 0.0, -0.3], "RPBE": [-2.9, -2.9, -3.2, 0.0, 0.0, -0.2]}, "relaxation_volume_Å3": {"PBEsol": -6.8, "r²SCAN": -7.2, "RPBE": -6.6}}, "saddle": {"structure_in_PBEsol": {"point_group_within_0.04_Å": "m", "in_words": "One Ga has 1 Ag at 2.55 Å and 9 Ag at 2.71 to 2.92 Å, and lies 0.22 Å from a site of Ag, which in the perfect crystal has 12 neighbours at a mean 2.87 Å. One Ag lies between the sites, with 1 Ga at 2.55 Å and 3 Ag at 2.65 to 2.71 Å. A site of Ag, which in the perfect crystal has 12 neighbours at a mean 2.87 Å, is empty, with 10 Ag at 2.75 to 3.02 Å and 1 Ga at 3.05 Å from its middle. A second has the same distances.", "nearest_atoms_Å": ["Ga 0.78 -1.65 -0.78", "Ag -0.21 0.49 0.21", "Ag -1.35 -1.61 1.35", "Ag 0.76 2.77 -0.76", "Ag -1.30 2.71 1.30", "Ag 2.77 -3.49 -0.73", "Ag 0.73 -3.49 -2.77", "Ag -3.22 0.58 1.24", "Ag -1.24 0.58 3.22", "Ag 2.66 0.58 -0.68", "Ag 0.68 0.58 -2.66", "Ag 2.74 -1.44 -2.74", "Ag -1.30 -3.50 -0.74", "Ag 0.74 -3.50 1.30", "Ag 2.69 -1.43 1.28", "Ag -1.28 -1.43 -2.69", "Ag 2.71 0.58 3.28", "Ag -3.28 0.58 -2.71", "Ag -3.29 2.59 -0.72", "Ag 0.72 2.59 3.29"]}, "Bader_charges_and_volumes_in_PBEsol": "Ga +0.40 e and 14.2 Å³; Ag -0.03 e and 20.3 Å³", "elastic_dipole_eV": {"PBEsol": [-5.0, -0.2, -5.0, -0.5, -0.5, 0.5], "r²SCAN": [-4.5, -0.1, -4.5, -0.4, -0.3, 0.4], "RPBE": [-2.8, 0.8, -2.8, -0.4, -0.3, 0.4]}, "relaxation_volume_Å3": {"PBEsol": -4.6, "r²SCAN": -4.7, "RPBE": -3.5}}, "hop": {"largest_moves_between_its_ends": "Ag by (-1.9, 0.0, -1.9) Å", "barrier_eV": {"PBEsol": 0.6, "r²SCAN": 0.5, "RPBE": 0.43}, "migration_dipole_eV": {"PBEsol": [0.1, 4.9, 0.1, -0.5, -0.5, 0.5], "r²SCAN": [0.2, 4.5, 0.2, -0.4, -0.3, 0.4], "RPBE": [0.2, 3.8, 0.2, -0.4, -0.3, 0.4]}, "migration_volume_Å3": {"PBEsol": 2.3, "r²SCAN": 2.5, "RPBE": 3.1}, "slopes_of_the_barrier": {"meV_per_%_of_biaxial_strain": {"(1 1 1), (1 -1 -1), (1 -1 1)": {"PBEsol": -25, "r²SCAN": -22, "RPBE": -21}, "(1 1 -1)": {"PBEsol": 0, "r²SCAN": -3, "RPBE": -3}}, "meV_per_%_of_strain_under_uniaxial_stress": {"[1 0 0], [0 0 1]": {"PBEsol": 20, "r²SCAN": 18, "RPBE": 15}, "[0 1 0]": {"PBEsol": -48, "r²SCAN": -43, "RPBE": -37}}}, "classical_rates_with_an_assumed_prefactor_of_1e13_per_s": {"at_400_°C": {"log10_of_hops_per_s": {"PBEsol": 8.5, "r²SCAN": 9.3, "RPBE": 9.8}, "factor_at_1_GPa_of_pressure": {"PBEsol": 0.78, "r²SCAN": 0.76, "RPBE": 0.72}, "range_of_the_methods_in_decades": 1.2}}}, "agreement_of_the_methods": "Each of the defect's volumes and slopes has 3 methods. Of the 6 that aren't close to zero, they agree on every sign, and their range is a median 25% of the largest size.", "series_in_PBEsol": {"hydrostatic_pressure": {"volume_change_%": [-1.5, 0.0, 1.5], "pressure_GPa": [1.87, 0.0, -1.7], "lowest_form": {"mean_distance_from_Ga_to_its_11_nearest_Ag_Å": [2.824, 2.839, 2.855], "mean_distance_from_an_empty_site_of_Ag_to_its_neighbours_Å": [2.804, 2.821, 2.837]}, "saddle": {"mean_distance_from_Ga_to_its_8_nearest_Ag_Å": [2.731, 2.746, 2.76], "mean_distance_from_an_empty_site_of_Ag_to_its_neighbours_less_any_that_has_left_its_site_Å": [2.859, 2.876, 2.893]}, "barrier_eV": [0.621, 0.595, 0.571]}, "biaxial_strain_on_(1 1 1)_unless_another_is_named": {"strain_%": [-2.0, -1.0, 0.0, 1.0, 2.0], "stress_GPa": [-4.72, -2.18, 0.0, 1.84, 3.35], "volume_change_per_unit_strain": 1.12, "lowest_form": {"plane": ["(1 -1 -1)", "(1 -1 -1)", null, "(1 1 1)", "(1 1 1)"], "mean_distance_from_Ga_to_its_11_nearest_Ag_Å": [2.814, 2.827, 2.839, 2.85, 2.861], "mean_distance_from_an_empty_site_of_Ag_to_its_neighbours_Å": [2.795, 2.809, 2.821, 2.835, 2.85]}, "saddle": {"plane": ["(1 1 -1)", "(1 1 -1)", null, "(1 1 1)", "(1 1 1)"], "mean_distance_from_Ga_to_its_8_nearest_Ag_Å": [2.705, 2.725, 2.746, 2.753, 2.761], "mean_distance_from_an_empty_site_of_Ag_to_its_neighbours_less_any_that_has_left_its_site_Å": [2.853, 2.864, 2.876, 2.89, 2.905]}, "barrier_eV": [0.593, 0.597, 0.595, 0.572, 0.539]}, "uniaxial_stress_along_[1 0 0]_unless_another_is_named": {"strain_%": [-1.0, 0.0, 1.0], "stress_GPa": [-0.51, 0.0, 0.56], "volume_change_per_unit_strain": 0.15, "lowest_form": {"direction": ["[0 0 1]", null, "[1 0 0]"], "mean_distance_from_Ga_to_its_11_nearest_Ag_Å": [2.835, 2.839, 2.84], "mean_distance_from_an_empty_site_of_Ag_to_its_neighbours_Å": [2.819, 2.821, 2.822]}, "saddle": {"direction": ["[1 0 0]", null, "[0 1 0]"], "mean_distance_from_Ga_to_its_8_nearest_Ag_Å": [2.744, 2.746, 2.748], "mean_distance_from_an_empty_site_of_Ag_to_its_neighbours_less_any_that_has_left_its_site_Å": [2.874, 2.876, 2.877]}, "barrier_eV": [0.579, 0.595, 0.55]}}, "run_times": ["PBEsol relaxation and search for lower states of the perfect supercell, in the DFT code (108 atoms): 141 s on 16 vCPUs (AMD EPYC).", "PBEsol relaxation and search for lower states, in the DFT code (107 atoms): 964 s on 16 vCPUs (Intel Xeon).", "PBEsol relaxations and searches for lower states under strain of the perfect supercell, in the DFT code, 7 runs (108 atoms): 252 to 1,323 s each on 16 vCPUs (AMD EPYC, Intel Xeon).", "PBEsol relaxations and searches for lower states under strain, in the DFT code (107 atoms): 2,497 s on 16 vCPUs (Intel Xeon).", "PBEsol relaxations and searches for lower states under strain, in the DFT code, in which at least one calculation stopped for want of memory, 2 runs (107 atoms): 389 to 960 s each on 16 vCPUs (AMD EPYC).", "PBEsol relaxations and searches for lower states under strain, in the DFT code, 2 runs (107 atoms): 658 to 1,210 s each on 32 vCPUs (AMD EPYC, Intel Xeon).", "PBEsol saddle search, in the DFT code (107 atoms): 1,975 s on 16 vCPUs (Intel Xeon).", "PBEsol saddle search and search for lower states, in the DFT code, in which at least one calculation stopped for want of memory (107 atoms): 1,205 s on 16 vCPUs (Intel Xeon 6975P-C).", "PBEsol saddle search and search for lower states, in the DFT code (107 atoms): 436 s on 32 vCPUs (AMD EPYC).", "PBEsol saddle searches and searches for lower states under strain, in the DFT code, in which at least one calculation stopped for want of memory, 3 runs (107 atoms): 300 to 1,336 s each on 16 vCPUs (AMD EPYC, Intel Xeon).", "PBEsol saddle searches and searches for lower states under strain, in the DFT code, 3 runs (107 atoms): 916 to 1,608 s each on 32 vCPUs (AMD EPYC).", "PBEsol saddle searches and searches for lower states under strain, in the DFT code, in which at least one calculation stopped for want of memory, 2 runs (107 atoms): 488 to 992 s each on 32 vCPUs (AMD EPYC).", "r²SCAN relaxation and search for lower states of the perfect supercell, in the DFT code (108 atoms): 236 s on 16 vCPUs (AMD EPYC).", "r²SCAN relaxation and search for lower states, in the DFT code (107 atoms): 642 s on 16 vCPUs (AMD EPYC).", "r²SCAN saddle search and search for lower states, in the DFT code, in which at least one calculation stopped for want of memory (107 atoms): 456 s on 16 vCPUs (AMD EPYC).", "r²SCAN saddle search and search for lower states, in the DFT code (107 atoms): 962 s on 32 vCPUs (Intel Xeon).", "RPBE relaxation and search for lower states of the perfect supercell, in the DFT code (108 atoms): 69 s on 16 vCPUs (AMD EPYC).", "RPBE relaxation and search for lower states, in the DFT code (107 atoms): 1,405 s on 16 vCPUs (Intel Xeon).", "RPBE saddle search and search for lower states, in the DFT code, in which at least one calculation stopped for want of memory (107 atoms): 258 s on 16 vCPUs (AMD EPYC).", "RPBE saddle search and search for lower states, in the DFT code (107 atoms): 463 s on 32 vCPUs (AMD EPYC 9755)."]}